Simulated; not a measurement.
{"formula": "Sr2CdRuO6", "space_group": "C2/m", "property": "relaxed structure and formation energy", "method": {"name": "r²SCAN", "program": "dft", "known_error": "On oxides and halides in our tests, it missed measured formation enthalpies by 0.07 eV per atom and volumes by 1% on average. Its competing phases and elements may have used any of our builds. Put on one zero, their energies agreed within 0.13 meV per atom in nine of ten, but about one magnetic run in fifty ended in another state."}, "notes": ["A learned potential took the relaxation's first steps, and DFT finished it. No distortion of lower symmetry was looked for, except any that an order of spins or orbitals brings, so the crystal may be unstable against one.", "The hull is built from a list of measured and predicted phases of these elements, in the same method. Most of those were relaxed by a learned potential and then loosely by DFT, which in a few left the potential's cell as it was.", "In our tests the cohesive energies of 22 transition metals missed by 0.4 eV per atom on average, and a compound carries its elements' errors in proportion.", "The states at the Fermi level are averaged over about 0.1 eV.", "A label such as O1 counts that element's sites, in the structure's order.", "Through its 9 O, Sr shares faces with 1 Sr, 1 Cd and 2 Ru, edges with 4 Sr, 3 Cd and 1 Ru, and corners with 6 Sr and 1 Ru. Through its 6 O, Cd shares faces with 2 Sr, edges with 6 Sr, and corners with 6 Ru. Through its 6 O, Ru shares faces with 4 Sr, edges with 2 Sr, and corners with 2 Sr and 6 Cd.", "The formation energy is relative to fcc Sr (ferromagnetic in r²SCAN, unlike the real metal; the moments lower that metal by about 8 meV per Sr atom), hcp Cd, hcp Ru and O₂ molecules.", "Our list of phases has no other structure of this formula, so none was compared.", "Without a U, r²SCAN can turn an insulating oxide or halide with moments into a metal.", "The calculation leaves out spin–orbit coupling, which is strong on Ru, and can change or remove the moments, and with them the order and any gap.", "r²SCAN can give a metal moments that are too large, or that the real one lacks, and can choose the wrong order."], "structure": {"cell": {"a": 9.847, "b": 5.693, "c": 5.828, "beta": 124.69}, "sites": [["Sr", "4i", 0.2472, 0, 0.7364], ["Cd", "2a", 0, 0, 0], ["Ru", "2d", 0, 0.5, 0.5], ["O", "4i", 0.2744, 0, 0.1875], ["O", "8j", 0.0505, 0.2642, 0.3238]], "relaxed_in": "r²SCAN", "before_relaxation": {"source": "a calculated one from the Alexandria database", "space_group": "C2/m", "cell": {"a": 9.965, "b": 5.769, "c": 5.893, "beta": 124.22}, "sites": [["Sr", "4i", 0.2465, 0, 0.7323], ["Cd", "2a", 0, 0, 0], ["Ru", "2d", 0, 0.5, 0.5], ["O", "4i", 0.2762, 0, 0.183], ["O", "8j", 0.0547, 0.2634, 0.3283]]}}, "values": {"formation_energy_eV_per_atom": -1.975, "energy_above_hull_meV_per_atom": 21, "cohesive_energy_eV_per_atom": 4.78, "band_gap_eV": 0.0, "states_at_fermi_level_per_eV_per_atom": 0.56, "unenhanced_sommerfeld_coefficient_mJ_per_K2_per_mol_of_atoms": 1.32, "density_g_per_cm3": 5.99, "volume_Å3_per_atom": 13.43, "magnetic_order": "ferromagnetic", "kind_of_order_is_decided_in_this_method": true, "net_moment_μB_per_formula_unit": 2.0, "dimensions_of_bonding": 3, "is_polar": false, "nearest_neighbours_Å": {"Ru–O": 1.91, "Cd–O": 2.24, "Sr–O": 2.49}, "neighbours": {"Sr": "9 O (5 at 2.49 to 2.59 and 4 at 2.91 to 3.13 Å) [3 more O at 3.29 to 3.36 Å]", "Cd": "6 O (4 at 2.24 and 2 at 2.27 Å) [CdO₆ octahedron, angles 85 to 95°]", "Ru": "6 O (2 at 1.91 and 4 at 1.92 Å) [RuO₆ octahedron]", "O1": "1 Ru at 1.91 Å, 1 Cd at 2.27 Å and 3 Sr (1 at 2.49 and 2 at 2.91 Å)", "O2": "1 Ru at 1.92 Å, 1 Cd at 2.24 Å (Ru–O–Cd 157°) and 3 Sr (1 at 2.55, 1 at 2.59 and 1 at 3.13 Å)"}, "shortest_distances_of_other_pairs_Å": {"Sr–Ru": 3.46, "Sr–Cd": 3.51, "Sr–Sr": 3.98}, "lowest_mixture_of_other_formulas": [{"formula": "Sr3CdRu2O9", "space_group": "P2_1/c", "share_of_atoms": 0.75, "formation_energy_eV_per_atom": -2.075, "structure_is_by_analogy": true}, {"formula": "SrO2", "space_group": "C2/c", "share_of_atoms": 0.15, "formation_energy_eV_per_atom": -2.097, "structure_is_from": "OQMD"}, {"formula": "CdO", "space_group": "Fm-3m", "share_of_atoms": 0.1, "formation_energy_eV_per_atom": -1.257, "structure_is_from": "the Materials Project"}], "energy_above_that_mixture_meV_per_atom": 21}, "notes_on_the_results": {"notes": ["The SrO₂ in the mixture lies 9 meV per atom below a measured form, which is in space group I4/mmm (COD 1010114)."]}, "run_times": {"relaxation_and_ground_state": ["The learned potential PET-MAD, first guess at the structure, which DFT may not use (10 atoms): 11 s on 4 vCPUs (AMD EPYC).", "r²SCAN single point, 8 runs (10 atoms): from 7 s (5×5×5 k-mesh, light settings) to 21 s (144 k-points, spin-polarised, light settings) on 4 vCPUs, summing to 1.9 min.", "r²SCAN single point, 10 runs (spin-polarised): from 7 s (20 atoms, 72 k-points, light settings) to 98 s (40 atoms, 196 k-points) on 16 vCPUs (Intel Xeon), summing to 4.5 min.", "r²SCAN relaxation, 3 runs (spin-polarised): from 20 s (10 atoms, 300 k-points, 5 steps) to 86 s (40 atoms, 80 k-points, 5 steps) on 16 vCPUs (Intel Xeon), summing to 2.4 min.", "r²SCAN single point with band energies, 3 runs (10 atoms, 784 k-points, spin-polarised): from 30 s (bands at 33 k-points) to 34 s (bands at 30 k-points) on 16 vCPUs (Intel Xeon), summing to 98 s.", "Together these used 2.4 vCPU-hours."]}}